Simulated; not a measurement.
{"formula": "LiMnInCl6", "space_group": "P4_2nm", "property": "magnetic ordering temperature, exchange couplings and magnons", "method": {"name": "r²SCAN+U (U = 1.7 eV on Mn) fit to collinear orders' energies, with a classical Monte Carlo", "program": "The DFT code and UppASD 6.0.2", "known_error": "On oxides and fluorides with a U it was mostly too low, and came within a quarter of the measured ordering temperature for 7 of 9 in our first test but only 1 of 11 in a second, where it gave 0.1 to 2 times the measured one, and it was far too high for a ferromagnetic iodide."}, "notes": ["These values belong to the calculated collinear order, which may well not be the real one, and another order would have others.", "The couplings are from the energies of collinear orders, with the relaxed crystal held. 12 runs were made, in cells of up to 36 atoms. The k-meshes have 12 to 32 points.", "The model leaves out anisotropy, which can hold a collinear order against a small gain.", "The Curie–Weiss temperature is much rougher than an ordering temperature, and can have the wrong sign where couplings compete.", "A coupling's neighbours are the number of such pairs that an atom of its first site has, on average.", "With the same couplings, quantum spins S would have mean-field and Curie–Weiss temperatures (S + 1)/S times as large as these classical ones.", "With a U the couplings and magnons may still be too strong. Classical spins order too low, which can hide that in the temperature.", "The remaining notes are on the crystal's structure and ground state.", "In our tests on five chlorides and bromides, the gap in r²SCAN with a U was up to 1.5 eV too narrow.", "r²SCAN+U can choose the wrong magnetic order, or give one to a crystal that really has none."], "caution": "Some of these results are doubtful; see the notes after them.", "structure": {"cell": {"a": 6.051, "c": 11.29}, "sites": [["Li", "2a", 0, 0, 0], ["Mn", "2a", 0, 0, 0.3312], ["In", "2a", 0, 0, 0.6675], ["Cl", "4c", 0.1951, 0.1951, 0.5001], ["Cl", "4c", 0.1995, 0.1995, 0.1664], ["Cl", "4c", 0.1974, 0.1974, 0.8328]], "relaxed_in": "r²SCAN+U (U = 1.7 eV on Mn)", "starting_structure": "a calculated one from the Alexandria database"}, "values": {"neel_temperature_K": null, "mean_field_temperature_K": null, "curie_weiss_temperature_K": -8.5, "model_keeps_the_order": false, "magnon_bandwidth_meV": null, "mean_spins_with_what_they_induce_μB": {"Mn": 5.0}, "chief_couplings": [{"pair": "Mn–Mn", "distance_Å": 6.05, "neighbours": 4, "spins": "half opposed", "J_meV": -0.13}, {"pair": "Mn–Mn", "distance_Å": 7.08, "neighbours": 4, "spins": "half opposed", "J_meV": -0.14}, {"pair": "Mn–Mn", "distance_Å": 7.08, "neighbours": 4, "spins": "half opposed", "J_meV": -0.02}, {"pair": "Mn–Mn", "distance_Å": 8.56, "neighbours": 2, "spins": "opposed", "J_meV": -0.54}]}, "ground_state": {"method": "r²SCAN+U", "program": "dft", "energy_above_hull_meV_per_atom": 22, "magnetic_order": "antiferromagnetic"}, "notes_on_the_results": {"notes": ["They are fitted to E = −Σ J e·e over pairs of unit vectors, so a positive J favours parallel spins. There are 4 couplings, out to 8.6 Å, which take in those of longer bonds. The fit has no separate term for one bond within that reach, at 8.56 Å, so its coupling is either missing or taken in by others. The fit misses the energies by 0.01 meV per spin, where those energies span 1.6 meV per spin.", "All of one atom's couplings add up to: Mn +1.08 meV. In such a sum each counts as positive where it favours this order. In the model, parallel spins lie 1.6 meV per spin above this order, with the structure held.", "Cooled in UppASD, the model ends in a spiral or canted state, 0.03 meV per spin below this order. That gain is 4.9% of the cooled state's energy. In that state the Mn–Mn pairs at 7.08 Å that are parallel in this order have a mean cosine of −0.07, and the Mn–Mn pairs at 7.08 Å that are opposed in this order have a mean cosine of −0.08.", "In a classical Monte Carlo (UppASD) the cooled state orders at 0.60 K, against 4.3 K in mean field. Since that state isn't the collinear order that was calculated, neither of its temperatures is given as a value. In one direction its order has next to no stiffness, since its layers or chains are hardly coupled or since couplings cancel, and a lone layer or chain of such spins never quite orders. So the Monte Carlo's figure is only an estimate: the temperature at which the order spreads across the finite sample that was simulated, or across one of its layers. Whether and where the real crystal orders would depend on its anisotropy and on quantum fluctuations, which are left out."]}, "run_times": {"this_property": ["r²SCAN+U single point, 6 runs (36 atoms, spin-polarised): from 8 s (16 k-points) to 29 s (18 k-points) on 16 vCPUs, summing to 1.9 min.", "r²SCAN+U single point, 6 runs (spin-polarised): from 33 s (18 atoms, 32 k-points) to 55 s (36 atoms, 16 k-points) on 4 vCPUs (Intel Xeon), summing to 4.4 min.", "UppASD, classical Heisenberg Monte Carlo temperature scan with the model's ground state (4 spins and 28 couplings per cell, supercells of some thousands of spins): 40 s on 16 vCPUs (Intel Xeon).", "Together these used 59 vCPU-minutes."]}}